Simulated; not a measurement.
{"formula": "Fr2GeS4", "space_group": "C2/m", "property": "electric field gradients and quadrupole couplings", "method": {"name": "r²SCAN+rVV10", "program": "dft", "known_error": "In our tests on 74 crystals, 83 quadrupole couplings of various elements lay typically 10% from the measured ones, and within 25% four times in five, though small ones can be far off."}, "notes": ["The gradients are for atoms at rest. Vzz is the tensor's principal value of largest size. A coupling is the size of eQVzz/h, for the isotope's tabulated quadrupole moment Q (Stone, IAEA, INDC(NDS)-0833, 2021). A site's number counts its element's sites in the structure's order.", "We haven't compared a gradient at Fr1 and Fr2 with measurement, so the known error doesn't cover it.", "The values leave out spin–orbit coupling.", "The remaining notes are on the crystal's structure and ground state.", "Rough estimates, from structures that learned potentials relaxed, put some other structures of this formula higher, and DFT didn't calculate them.", "Nearly all the compounds of Fr from which the hull is built are copies of like elements' compounds, so a missing competing phase is likelier than usual.", "The gap in r²SCAN+rVV10 is typically 20 to 30% too narrow, by our tests."], "caution": "Some of these results are doubtful; see the notes after them.", "values": {"sites": {"Fr1": {"Vzz_1e21_V_per_m2": 9.7, "asymmetry": 0.46}, "Fr2": {"Vzz_1e21_V_per_m2": -4.97, "asymmetry": 0.88}, "Ge": {"Vzz_1e21_V_per_m2": -10.7, "asymmetry": 0.35, "isotope": "73Ge", "quadrupole_coupling_size_MHz": 50.6, "highest_NQR_line_MHz": 8.34}, "S1": {"Vzz_1e21_V_per_m2": 16.0, "asymmetry": 0.1, "Vzz_axis": "towards a neighbouring Ge", "isotope": "33S", "quadrupole_coupling_size_MHz": 26.8, "highest_NQR_line_MHz": 13.4}, "S2": {"Vzz_1e21_V_per_m2": 17.4, "asymmetry": 0.02, "Vzz_axis": "towards a neighbouring Ge", "isotope": "33S", "quadrupole_coupling_size_MHz": 29.2, "highest_NQR_line_MHz": 14.6}, "S3": {"Vzz_1e21_V_per_m2": 23.3, "asymmetry": 0.86, "Vzz_axis": "towards a neighbouring S", "isotope": "33S", "quadrupole_coupling_size_MHz": 39.1, "highest_NQR_line_MHz": 21.8}}}, "structure": {"cell": {"a": 14.867, "b": 7.426, "c": 9.912, "beta": 122.24}, "sites": [["Fr", "4i", 0.0833, 0, 0.3507], ["Fr", "4i", 0.3358, 0, 0.2153], ["Ge", "4i", 0.3446, 0, 0.8006], ["S", "4i", 0.1896, 0, 0.7698], ["S", "4i", 0.3744, 0, 0.6117], ["S", "8j", 0.0784, 0.2586, 0.0298]], "relaxed_in": "r²SCAN+rVV10", "starting_structure": "a guess, made by putting other elements into another crystal's structure, with its cell estimated from like compounds, by learned potentials and a fit to DFT's volumes"}, "ground_state": {"method": "r²SCAN+rVV10", "program": "dft", "energy_above_hull_meV_per_atom": 0, "magnetic_order": "none"}, "notes_on_the_results": {"notes": ["By Löwdin's projections, S1's p orbital along the axis of Vzz holds 1.31 electrons, and the two across it 1.80 each on average; S2's p orbital along the axis of Vzz holds 1.30 electrons, and the two across it 1.80 each on average; S3's p orbital along the axis of Vzz holds 1.05 electrons, and the two across it 1.69 each on average. These counts move charge from anions to cations, so they compare only between sites with like neighbours, and to about 0.03 electron. In our tests such counts followed large changes of a gradient, but not always those of about 10%.", "Where the asymmetry is near 1, Vzz's sign and axis say little."]}, "run_times": {"this_property": ["r²SCAN+rVV10 single point with electric field gradients (14 atoms, 96 k-points): 24 s on 16 vCPUs (Intel Xeon).", "r²SCAN+rVV10 single point (14 atoms, 96 k-points): 40 s on 16 vCPUs (Intel Xeon).", "Together these used 17 vCPU-minutes."]}}